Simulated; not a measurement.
{"fragment": "Al(CH3O)Cl2", "formula": "AlCH3OCl2", "face": "Al₃Ta(110)", "about": "Part of a network of reactions for the thermal atomic layer deposition of Al3Ta on itself. The slab was cut from the crystal at rev-vdW-DF2's lattice (a = 3.846, c = 8.550 Å), and is 8.1 Å thick, with its lowest 57% of atoms held and Al outermost. In rev-vdW-DF2 it had the lowest surface energy of 23 endings of 9 low-index faces that aren't polar, each in its smallest cell, at chemical potentials midway between those of the film's equilibria with its two neighbouring solids. In rev-vdW-DF2's tests of this slab with Cl, CO and an adatom, a finer k-mesh than the energies' moved an energy of adsorption by up to 0.01 eV (0.7%), a wider cell (where the site was the same) by 0.01 eV (0.6%), and more held layers by 0.04 eV (2.3%), where the percentages are of those energies' mean size.", "method": "Plane-wave PAW DFT. rev-vdW-DF2 made the structures and vibrations, from starts that learned potentials proposed, and r²SCAN+rVV10, optB88-vdW and RPBE are single points on those structures. optB88-vdW is close kin to rev-vdW-DF2, so their agreement shows little, and RPBE has no dispersion, so it binds large fragments too weakly. A star marks what is adsorbed. Each fragment is alone in its cell on a clean face, where a film that grows is crowded and rough. Energies are electronic, with no zero-point energy unless they say so. The slab is Al66Ta18, with its lowest 48 atoms held, in a cell of 1.40 nm² by 25 Å, with a dipole correction. Its k-mesh is 2×2 shifted for structures and 3×3 for energies, which are extrapolated from a Gaussian smearing of 0.2 eV. Each energy had a search for lower electronic states. rev-vdW-DF2's also tested for a magnet, and the other methods have spin only where it found one. Free molecules and solids were relaxed in rev-vdW-DF2 too, in cells and meshes of their own, and each method has one cutoff for them and the slab. Atoms count as bonded within 1.22 times the sum of their covalent radii plus 0.1 Å, and hollows of different stacking aren't told apart. Wavenumbers are with the slab held still, so by the reduced mass the stretch of a bond to one of its atoms is too low, by up to about half where that atom is much the lighter.", "search": "The learned potential PET-MAD relaxed 112 starts, which were made by docking it at random sites. It then tried 96 changes to the lowest. Another learned potential relaxed 144 more starts. DFT relaxed 5 of the proposed structures.", "known_errors": ["Against 9 binding energies of H, O and small molecules on Ru, Rh and Ir, derived from measurements, the mean absolute error was 0.33 eV (29% of the mean size) in rev-vdW-DF2, 0.49 (43%) in r²SCAN+rVV10, 0.33 (29%) in optB88-vdW and 0.29 (25%) in RPBE. In rev-vdW-DF2, all of them were too strong. RPBE's error is mostly that of NH₃ and two alkanes, which it binds too weakly or not at all. In rev-vdW-DF2, 7 differences between them of over 0.2 eV (0.61 on average) were 25% off, and 100% had the right sign. So rev-vdW-DF2 missed our pass mark (0.2 eV and 25%, with differences under 50% off and 85% right in sign). Trends between faces are barely tested. No measured case had a halogen, a precursor or a large ligand, or was on Mo or a compound.", "In all 26 whole reactions that were checked against tabulated enthalpies (of metal halides, carbonyls and RuO₄), all four methods put the way from the gaseous precursor to the film too far uphill, by a mean 1.6 to 1.9 eV a molecule (47% to 57% of the mean size). Their spread doesn't show this error, and how it's shared among the steps is unknown.", "A random 75 early fragments were searched again, about three times as hard and from another seed. In rev-vdW-DF2 that found a state over 0.1 eV lower (3% of a mean formation energy) in 6 of them, by at most 0.8 eV. The larger ones among them had had about 50 to 65 starts on PET-MAD, where later ones have 112."], "first_starts_that_became_something_else_on_PET-MAD": {"Al(CH3O)Cl* + Cl*": 2}, "adsorption_energy_eV": {"reaction": "Al(CH3O)Cl2(g) → Al(CH3O)Cl2*", "rev-vdW-DF2": -2.83, "r²SCAN+rVV10": -3.02, "optB88-vdW": -2.84, "RPBE": -1.86, "range": "1.16 eV, 44% of their mean size (0.19 eV without RPBE)", "signs": "agree"}, "formation_energy_eV": {"reaction": "Al(solid) + CH4(g) + H2O(g) + 2 HCl(g) → Al(CH3O)Cl2* + 2.5 H2(g)", "rev-vdW-DF2": -4.46, "r²SCAN+rVV10": -4.63, "optB88-vdW": -4.8, "RPBE": -3.16, "range": "1.64 eV, 38% of their mean size (0.34 eV without RPBE)", "signs": "agree"}, "desorption": {"about": "Whole, by detailed balance with an ideal gas, assuming that every collision sticks with no barrier, on 15 sites a nm². It may react sooner. The adsorbate's atoms vibrate harmonically on a rigid slab, with imaginary modes and those under 50 cm⁻¹ raised to that, which understates the entropy of what is loosely bound.", "°C": [200, 300, 400], "rev-vdW-DF2_zero_point_change_on_adsorbing_eV": 0.02, "free_energy_of_adsorption_at_10_Pa_eV": {"rev-vdW-DF2": [-1.45, -1.17, -0.9], "r²SCAN+rVV10": [-1.64, -1.36, -1.09], "optB88-vdW": [-1.46, -1.19, -0.91], "RPBE": [-0.47, -0.2, 0.08]}, "log10_rate_constant_per_s": {"rev-vdW-DF2": [-11.6, -6.5, -3.0], "r²SCAN+rVV10": [-13.6, -8.1, -4.4], "optB88-vdW": [-11.7, -6.6, -3.1], "RPBE": [-1.2, 2.1, 4.3], "range": [12.4, 10.2, 8.7], "range_without_RPBE": [2.0, 1.6, 1.4]}}, "in_rev-vdW-DF2": {"bonded": "Al to 4 Al and 1 Ta; O to 1 Al; Cl to 1 Al", "bonds_to_the_slab_Å": {"Al1–Ta(s)": [2.74], "Al1–Al(s)": [2.83, 2.97, 2.98, 3.11], "O6–Al(s)": [1.88], "Cl7–Al(s)": [2.43]}, "own_bonds_Å": {"C2–H3": 1.1, "C2–H4": 1.1, "C2–H5": 1.1, "Al1–O6": 1.85, "C2–O6": 1.44, "Al1–Cl7": 2.33, "Al1–Cl8": 2.17}, "bader_charge_e": -0.94, "bader_charges_e": {"Al1": 1.68, "C2": 0.46, "H3": 0.03, "H4": 0.04, "H5": 0.02, "O6": -1.47, "Cl7": -0.87, "Cl8": -0.82}, "work_function_eV": {"clean": 4.01, "with_it": 4.17}, "d_band_centre_of_the_bonded_atoms_when_clean_eV": 0.47, "largest_move_of_a_slab_atom_Å": 0.14, "wavenumbers_cm-1": "39 50 65 75 82 103 133 164 182 206 213 331 412 443 511 1000 1133 1159 1421 1438 1450 2932 3009 3023", "structure_Å": "Al1 0.00 0.00 1.51; C2 1.65 1.90 3.13; H3 2.41 1.18 3.45; H4 0.85 1.96 3.89; H5 2.10 2.89 2.99; O6 1.07 1.47 1.88; Cl7 1.25 -1.72 2.46; Cl8 -1.65 0.20 2.91; Ta(s) -0.09 -0.10 -1.23; Al(s) 1.32 -2.26 0.10; Al(s) -1.49 2.04 -0.08; Al(s) -1.47 -2.24 -0.05; Al(s) 1.35 2.07 0.12"}, "run_times": ["a search for a fragment's poses with the learned potential PET-MAD (92 atoms): 698 s on 16 vCPUs (Intel Xeon).", "relaxations with a learned potential, and not DFT (92 atoms): 12 s on one shared H100.", "rev-vdW-DF2 relaxation of a slab, 6 runs (84 to 92 atoms): 35 to 1,428 s each on 16 vCPUs (AMD EPYC, Intel Xeon).", "rev-vdW-DF2 single point on a slab, with a search for lower electronic states, 3 runs (84 to 92 atoms): 18 to 244 s each on 16 vCPUs (AMD EPYC).", "r²SCAN+rVV10 single point on a slab, with a search for lower electronic states, 2 runs (84 to 92 atoms): 126 to 167 s each on 16 vCPUs (AMD EPYC).", "optB88-vdW single point on a slab, with a search for lower electronic states, 2 runs (84 to 92 atoms): 29 to 45 s each on 16 vCPUs (AMD EPYC).", "RPBE single point on a slab, with a search for lower electronic states, 2 runs (84 to 92 atoms): 28 to 35 s each on 16 vCPUs (AMD EPYC).", "rev-vdW-DF2 force constants of an adsorbate by finite differences in the DFT code, 2 runs (92 atoms): 971 to 1,199 s each on 16 vCPUs (Intel Xeon)."]}